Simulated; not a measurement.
{"formula": "C13H11NO3S", "space_group": "P-1", "property": "orbital make-up of the electronic states", "method": {"name": "r²SCAN+rVV10, with Löwdin's projections of the states", "program": "our DFT code", "known_error": "In our tests on 61 crystals, our DFT code and VASP agreed within 0.05 eV on a centre and 1 point on a share nine times in ten, but another choice of orbitals often changes a share by 10 to 60% of itself, and typically moves a centre by 0.1 eV, or by 0.3 for an early metal's d and 0.7 for a metal's p."}, "notes": ["Our DFT code projects the states on free atoms' orbitals, made orthogonal by Löwdin's method, and our own script averages over energy, so counts and shares are approximate.", "A shell's centre is the mean energy of the middle 80% of its filled states, over all its element's atoms, and its marks are the means around their 10% and 90% points. Its count includes its share of the bonds, so a formally empty shell has one too.", "Energies are from the valence-band top, and states are counted down to −12 eV. A shell may have gaps between its marks, so its centre is a mean and needn't be a level. Weight in a distant band can pull a mark far out, and the centre too.", "The shares of the highest filled and the lowest empty state are means over any states that are degenerate with them. Those within 0.3 eV can differ, since a flatter band nearby can outweigh that state.", "The rest of the states lies in shells that aren't named, such as most elements' outer s, or in no orbital, as between the atoms.", "The remaining notes are on the crystal's structure and ground state.", "In a crystal of molecules, the gap in r²SCAN+rVV10 was typically 35 to 45% narrower than by G₀W₀ in our tests."], "caution": "Some of these results are doubtful; see the notes after them.", "structure": {"cell": {"a": 5.617, "b": 10.08, "c": 10.085, "alpha": 90.1, "beta": 97.04, "gamma": 100.35}, "sites": [["C", "2i", 0.0045, 0.068, 0.2665], ["C", "2i", 0.071, 0.8441, 0.3245], ["C", "2i", 0.1393, 0.9652, 0.2618], ["C", "2i", 0.1377, 0.1725, 0.6115], ["C", "2i", 0.1743, 0.3072, 0.9905], ["C", "2i", 0.2031, 0.9505, 0.6682], ["C", "2i", 0.2373, 0.4122, 0.0844], ["C", "2i", 0.2767, 0.0721, 0.6078], ["C", "2i", 0.3319, 0.2167, 0.9804], ["C", "2i", 0.3862, 0.6637, 0.8407], ["C", "2i", 0.4496, 0.7687, 0.935], ["C", "2i", 0.4572, 0.428, 0.169], ["C", "2i", 0.4881, 0.4528, 0.7382], ["H", "2i", 0.0037, 0.2965, 0.9245], ["H", "2i", 0.0642, 0.1634, 0.2204], ["H", "2i", 0.1191, 0.4846, 0.094], ["H", "2i", 0.1782, 0.7648, 0.324], ["H", "2i", 0.197, 0.5215, 0.621], ["H", "2i", 0.2139, 0.6535, 0.7766], ["H", "2i", 0.3004, 0.9801, 0.2105], ["H", "2i", 0.3058, 0.8698, 0.6624], ["H", "2i", 0.2853, 0.1356, 0.9058], ["H", "2i", 0.3264, 0.8389, 0.9433], ["H", "2i", 0.4379, 0.0896, 0.5569], ["O", "2i", 0.0103, 0.3542, 0.4448], ["O", "2i", 0.3888, 0.6358, 0.2533], ["O", "2i", 0.4329, 0.3104, 0.4624], ["N", "2i", 0.2856, 0.4429, 0.6433], ["S", "2i", 0.2219, 0.3217, 0.5253]], "relaxed_in": "r²SCAN+rVV10", "starting_structure": "a measured one from the Crystallography Open Database"}, "values": {"filled_shells": {"C 2p": {"electrons_per_atom": 2.8, "centre_eV": -4.16, "lower_mark_eV": -9.1, "upper_mark_eV": -0.5}, "H 1s": {"electrons_per_atom": 0.7, "centre_eV": -5.37, "lower_mark_eV": -9.5, "upper_mark_eV": -2.5}, "O 2p": {"electrons_per_atom": 4.7, "centre_eV": -3.01, "lower_mark_eV": -6.5, "upper_mark_eV": -0.6}, "N 2p": {"electrons_per_atom": 4.1, "centre_eV": -5.33, "lower_mark_eV": -10.6, "upper_mark_eV": -0.9}, "S 3p": {"electrons_per_atom": 1.6, "centre_eV": -7.22, "lower_mark_eV": -11.0, "upper_mark_eV": -4.0}}, "shares_within_0.3_eV_of_the_valence_band_top_percent": {"C 2p": 75, "O 2p": 21, "N 2p": 3, "the rest": 1}, "shares_within_0.3_eV_of_the_conduction_band_bottom_percent": {"C 2p": 76, "O 2p": 12, "N 2p": 3, "S 3p": 2, "the rest": 6}, "shares_of_the_highest_filled_state_percent": {"C 2p": 93, "N 2p": 4, "O 2p": 3}, "shares_of_the_lowest_empty_state_percent": {"C 2p": 78, "O 2p": 11, "N 2p": 3, "S 3p": 2, "the rest": 6}}, "ground_state": {"method": "r²SCAN+rVV10", "program": "our DFT code", "energy_above_hull_meV_per_atom": 227, "magnetic_order": "none"}, "notes_on_the_results": {"notes": ["What a shell has below the lowest energy that is counted, as in the 2s bands of N, O and F, is left out, so its count can be short. That limit may run through a band here, so the marks and centres of N 2p and S 3p may depend on it.", "The remaining notes are on the crystal's structure and ground state.", "Its volume ends 7% smaller than in the measured structure from which it began. The calculation leaves out thermal and zero-point expansion."]}, "run_times": {"this_property": ["Our DFT code, r²SCAN+rVV10 single point with density of states (58 atoms, 45 k-points, 360-point k-mesh for the density of states): 2.0 min on 16 vCPUs (AMD EPYC)."]}}